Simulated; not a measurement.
{"formula": "Cs3TlCl6", "space_group": "P2_1/c", "property": "refractive index and optical absorption", "method": {"name": "r²SCAN+rVV10 by independent particles, moved to HSE06's gap, without excitons, local fields, phonons or spin–orbit coupling", "program": "dft", "known_error": "In our tests on 54 crystals with direct gaps over 1.2 eV, it missed the refractive index measured below the gap by 3% on average, while Abbe numbers were about a quarter too high, and absorption near the edge was often only half the measured."}, "notes": ["If p, d or f levels of Tl form a band edge, spin–orbit coupling mixes them, which can brighten a weak or forbidden transition, though not one that parity forbids.", "The onsets share the error of HSE06's gap. In our tests on 150 semiconductors to which it gave 1 to 4 eV, HSE06 missed the measured gap by 0.3 eV on average, and was up to about 1 eV too narrow in ionic ones.", "The remaining notes are on the crystal's structure and ground state.", "The gap of a halide in r²SCAN+rVV10 is typically 25 to 35% too narrow, by our tests."], "values": {"refractive_index_at_long_wavelengths": 1.7, "electronic_permittivity": 2.88, "refractive_index_at_589_nm": 1.73, "birefringence_at_long_wavelengths": 0.009, "birefringence_at_589_nm": 0.009, "abbe_number": 26, "onset_of_direct_absorption_at_1_per_μm_eV": 4.09, "onset_above_band_gap_eV": 0.18, "onset_of_direct_absorption_at_10_per_μm_eV": 4.24, "direct_absorption_at_589_nm_per_μm": 0, "efficiency_of_an_ideal_solar_cell_0.5_μm_thick_by_direct_absorption_percent": 0.0}, "structure": {"cell": {"a": 7.572, "b": 8.457, "c": 13.703, "beta": 124.04}, "sites": [["Cs", "2a", 0, 0, 0], ["Cs", "4e", 0.2872, 0.0798, 0.7539], ["Tl", "2d", 0.5, 0, 0.5], ["Cl", "4e", 0.1871, 0.0314, 0.2814], ["Cl", "4e", 0.2509, 0.6559, 0.0401], ["Cl", "4e", 0.4017, 0.2305, 0.053]], "relaxed_in": "r²SCAN+rVV10", "starting_structure": "a calculated one from the Alexandria database"}, "ground_state": {"method": "r²SCAN+rVV10", "program": "dft", "energy_above_hull_meV_per_atom": 41, "magnetic_order": "none"}, "notes_on_the_results": {"notes": ["Every transition is moved up by 0.84 eV, which makes the least direct gap 4.06 eV, as in HSE06. The band gap in HSE06 is 3.91 eV, and without phonons nothing is absorbed between the two.", "The transition across r²SCAN+rVV10's least direct gap, at Γ, is forbidden or nearly so: its Kane energy 2|p|²/m is under 0.01 eV. The first transition at that point whose mean Kane energy is 1 eV or more lies 0.18 eV higher.", "The polarisations' onsets lie close together: their spread, from where one reaches 1 per μm to where all do, is 0.07 eV.", "Up to 11 eV, the mean ε₂, smoothed by 0.1 eV, has peaks of 1.8 at 4.5 eV, 5.7 at 6.0 eV and 3.6 at 8.9 eV.", "The remaining notes are on the crystal's structure and ground state.", "The crystal lies 41 meV per atom above another structure of this formula, one built by analogy with a form of Cs₃HoCl₆, in space group Pbcm."]}, "run_times": {"this_property": ["HSE06 single point with band energies (20 atoms, 8 k-points, bands at 6 k-points): 30 s on 32 vCPUs (Intel Xeon).", "r²SCAN+rVV10 single point with independent-particle optics (20 atoms, 24 k-points, 12-point k-mesh for the optics, 205 bands, k·p interpolation between the k-points): 18 s on 16 vCPUs (AMD EPYC).", "r²SCAN+rVV10 single point with independent-particle optics (20 atoms, 24 k-points, 1 k-point for the optics, 49 empty bands): 38 s on 16 vCPUs (Intel Xeon).", "Together these used 31 vCPU-minutes."]}}